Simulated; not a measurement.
{"formula": "BaPrMn2O5", "space_group": "P4/mmm", "property": "orbital make-up of the electronic states", "method": {"name": "r²SCAN+U (U = 1.7 eV on Mn), with Löwdin's projections of the states", "program": "our DFT code", "known_error": "In our tests on eleven compounds of Cr to Ni, VASP's U, which acts on other orbitals than our DFT code's, gave the d states 1 to 9 points more of the valence edge, in one made the lowest empty state another band's, and moved the d states' centre up by up to 0.4 eV and the anion's p down by up to 0.6 in the five where those were compared, while another choice of orbitals often changes a share by 10 to 60% of itself."}, "notes": ["Our DFT code projects the states on free atoms' orbitals, made orthogonal by Löwdin's method, and our own script averages over energy, so counts and shares are approximate.", "A shell's centre is the mean energy of the middle 80% of its filled states, over all its element's atoms, and its marks are the means around their 10% and 90% points. Its count includes its share of the bonds, so a formally empty shell has one too.", "What a shell has below the lowest energy that is counted, as in the 2s bands of N, O and F, is left out, so its count can be short.", "Energies are from the Fermi level, and states are counted down to −12 eV, or −17 for Ba 5p. A shell may have gaps between its marks, so its centre is a mean and needn't be a level. Weight in a distant band can pull a mark far out, and the centre too.", "The U lowers the filled states of the shell that it acts on and raises the empty ones, so these figures depend on its size.", "Densities of states are of both spins, and are converged to about 5%, except beside narrow peaks and in dips. Those at the Fermi level are averaged over about 0.1 eV, so beside a steep edge they take in its tail.", "The rest of the states lies in shells that aren't named, such as most elements' outer s, or in no orbital, as between the atoms. Most metals' empty p shells aren't projected on, so their neighbours' counts and shares take in part of that weight.", "The empty d shell of Ba is projected on for the shares, and not for the counts.", "The d shells of Ba and Pr are wide enough to take in part of the neighbours' states, so their weight in the filled states and at the Fermi level can be too high.", "These states are calculated without spin–orbit coupling, which would split Ba 5p.", "The remaining notes are on the crystal's structure and ground state.", "Pr is calculated as trivalent, with its 4f electrons held in the core, so their moment and levels are left out. Its PAW file is pslibrary's, regenerated with an added f projector that was set by agreement with VASP.", "r²SCAN+U can choose the wrong magnetic order, or give one to a crystal that really has none."], "caution": "The crystal's structure or ground state is in some doubt; see the notes after the results.", "structure": {"cell": {"a": 3.992, "c": 7.743}, "sites": [["Ba", "1a", 0, 0, 0], ["Pr", "1b", 0, 0, 0.5], ["Mn", "2h", 0.5, 0.5, 0.2596], ["O", "1c", 0.5, 0.5, 0], ["O", "4i", 0, 0.5, 0.3033]], "relaxed_in": "r²SCAN+U (U = 1.7 eV on Mn)", "starting_structure": "a calculated one from the Materials Project"}, "values": {"filled_shells": {"Ba 5p": {"electrons_per_atom": 5.9, "centre_eV": -12.58, "lower_mark_eV": -12.8, "upper_mark_eV": -11.8}, "Pr 5d": {"electrons_per_atom": 1.3, "centre_eV": -4.42, "lower_mark_eV": -6.0, "upper_mark_eV": -2.4}, "Mn 3d": {"electrons_per_atom": 5.1, "centre_eV": -3.89, "lower_mark_eV": -5.9, "upper_mark_eV": -1.3}, "O 2p": {"electrons_per_atom": 5.1, "centre_eV": -3.81, "lower_mark_eV": -5.8, "upper_mark_eV": -2.0}}, "states_at_the_fermi_level_per_eV_per_atom": 0.083, "mean_states_per_eV_per_atom_in_ranges_from_the_fermi_level": {"−1.5 to 0 eV": 0.2, "−0.3 to 0 eV": 0.097, "0 to 0.3 eV": 0.077, "0 to 1.5 eV": 0.063}, "shares_at_the_fermi_level_percent": {"Mn 3d": 51, "O 2p": 38, "Pr 5d": 1, "the rest": 9}, "states_at_the_fermi_level_per_eV_per_atom_of_its_element": {"Ba 5d": 0.002, "Pr 5d": 0.008, "Mn 3d": 0.19, "O 2p": 0.057}}, "ground_state": {"method": "r²SCAN+U", "program": "our DFT code", "energy_above_hull_meV_per_atom": 0, "magnetic_order_without_4f_moments": "antiferromagnetic", "kind_of_order_is_decided_in_this_method": false}, "notes_on_the_results": {"notes": ["Within 1.5 eV of the Fermi level the density of states, per eV and atom and averaged over about 0.1 eV, is highest (0.66) at −1.25 eV. It stays above half of that from −1.43 to −1.12 eV. Within 1.5 eV of the Fermi level it is lowest (0.043) at −0.95 eV.", "The remaining notes are on the crystal's structure and ground state.", "The Mn ions lie on a symmetry axis and, by a rough count from the net moment, may have their d level partly filled, and no run started from a Jahn–Teller distortion that alternates from ion to ion. So r²SCAN+U could have missed a gap that needs such a distortion, or an order of the orbitals or charges.", "The electrons with a U may settle in several states, and this is the lowest that a search found in this cell.", "The crystal comes out as a metal with its U, which suits insulators: a U favours moments, and an order of charges or orbitals that would open a gap can be missed."]}, "run_times": {"this_property": ["Our DFT code, r²SCAN+U single point with density of states, 2 runs (9 atoms, 405 k-points, 2,601-point k-mesh for the density of states, spin-polarised): 38 to 39 s each on 16 vCPUs (AMD EPYC).", "Of these, the runs added for the analysis of the shells (methods run: r²SCAN+U) used 10 vCPU-minutes.", "Of these, the runs added for the analysis of the Fermi level (methods run: r²SCAN+U) used 10 vCPU-minutes.", "A calculation may also rest on runs that weren't added for it."]}}